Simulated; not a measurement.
{"formula": "Tl2TiO3", "space_group": "Pnma", "property": "orbital make-up of the electronic states", "method": {"name": "r²SCAN, with Löwdin's projections of the states", "program": "our DFT code", "known_error": "In our tests on 61 crystals, our DFT code and VASP agreed within 0.05 eV on a centre and 1 point on a share nine times in ten, but another choice of orbitals often changes a share by 10 to 60% of itself, and typically moves a centre by 0.1 eV, or by 0.3 for an early metal's d and 0.7 for a metal's p."}, "notes": ["Our DFT code projects the states on free atoms' orbitals, made orthogonal by Löwdin's method, and our own script averages over energy, so counts and shares are approximate.", "A shell's centre is the mean energy of the middle 80% of its filled states, over all its element's atoms, and its marks are the means around their 10% and 90% points. Its count includes its share of the bonds, so a formally empty shell has one too.", "What a shell has below the lowest energy that is counted, as in the 2s bands of N, O and F, is left out, so its count can be short.", "Energies are from the valence-band top, and states are counted down to −12 eV, or −17 for Tl 6s. A shell may have gaps between its marks, so its centre is a mean and needn't be a level. Weight in a distant band can pull a mark far out, and the centre too.", "The shares of the highest filled and the lowest empty state are means over any states that are degenerate with them. Those within 0.3 eV can differ, since a flatter band nearby can outweigh that state.", "The rest of the states lies in shells that aren't named, such as most elements' outer s, or in no orbital, as between the atoms. Most metals' empty p shells aren't projected on, so their neighbours' counts and shares take in part of that weight.", "These states are calculated without spin–orbit coupling, which would split Tl 6p.", "The remaining notes are on the crystal's structure and ground state.", "The gap in r²SCAN is typically 20 to 30% too narrow, by our tests.", "With spin–orbit coupling a gap in r²SCAN is usually too narrow, so it needn't be nearer the real one than the gap without."], "values": {"filled_shells": {"Tl 6s": {"electrons_per_atom": 1.7, "centre_eV": -3.41, "lower_mark_eV": -5.5, "upper_mark_eV": -0.3}, "Tl 6p": {"electrons_per_atom": 0.7, "centre_eV": -2.71, "lower_mark_eV": -5.3, "upper_mark_eV": -0.7}, "Ti 3d": {"electrons_per_atom": 2.0, "centre_eV": -3.28, "lower_mark_eV": -5.1, "upper_mark_eV": -1.6}, "O 2p": {"electrons_per_atom": 4.9, "centre_eV": -2.64, "lower_mark_eV": -4.9, "upper_mark_eV": -1.0}}, "shares_within_0.3_eV_of_the_valence_band_top_percent": {"O 2p": 49, "Tl 6s": 38, "Tl 6p": 8, "Ti 3d": 3, "the rest": 2}, "shares_within_0.3_eV_of_the_conduction_band_bottom_percent": {"Tl 6p": 79, "O 2p": 4, "Ti 3d": 2, "Tl 6s": 2, "the rest": 13}, "shares_of_the_highest_filled_state_percent": {"O 2p": 52, "Tl 6s": 37, "Tl 6p": 7, "Ti 3d": 2, "the rest": 2}, "shares_of_the_lowest_empty_state_percent": {"Tl 6p": 81, "O 2p": 2, "Tl 6s": 1, "the rest": 15}}, "structure": {"cell": {"a": 12.559, "b": 3.793, "c": 9.744}, "sites": [["Tl", "4c", 0.1019, 0.25, 0.1393], ["Tl", "4c", 0.1538, 0.25, 0.7628], ["Ti", "4c", 0.4037, 0.25, 0.9645], ["O", "4c", 0.0546, 0.25, 0.4617], ["O", "4c", 0.3036, 0.25, 0.0937], ["O", "4c", 0.3448, 0.25, 0.7938]], "relaxed_in": "r²SCAN", "starting_structure": "a calculated one from the Materials Project"}, "ground_state": {"method": "r²SCAN", "program": "our DFT code", "energy_above_hull_meV_per_atom": 0, "magnetic_order": "none"}, "run_times": {"this_property": ["Our DFT code, r²SCAN single point with density of states (24 atoms, 63 k-points, 450-point k-mesh for the density of states): 49 s on 16 vCPUs (AMD EPYC)."]}}